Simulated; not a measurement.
{"formula": "MgRh5", "space_group": "Cm", "property": "plasma frequency and Fermi velocity", "method": {"name": "r²SCAN", "program": "The DFT code and BoltzTraP2 26.3.1", "known_error": "In our tests on 28 metals, its plasma frequencies missed the measured ones by 13% in the median and were mostly too high, most of all in the magnets Fe and FeSn, at 1.7 and 2.6 times the measured."}, "notes": ["BoltzTraP2 interpolated the bands from 1815 irreducible k-points. The sums over the Fermi surface are at 300 K, without spin–orbit coupling. The plasma frequency is Drude's, unscreened. All electrons are taken to have one mean free path λ, which isn't calculated. Correlations that make electrons heavier are left out.", "These are the figures of the magnetic order that is given, and can change much with that order."], "caution": "The crystal's structure or ground state is in some doubt; see the notes after the results.", "structure": {"cell": {"a": 9.786, "b": 2.728, "c": 6.528, "beta": 104.54}, "sites": [["Mg", "2a", 0, 0, 0], ["Rh", "2a", 0.0533, 0, 0.6098], ["Rh", "2a", 0.328, 0, 0.6659], ["Rh", "2a", 0.3808, 0, 0.2823], ["Rh", "2a", 0.6605, 0, 0.3331], ["Rh", "2a", 0.726, 0, 0.9498]], "relaxed_in": "r²SCAN", "starting_structure": "a calculated one from the Materials Project"}, "values": {"plasma_frequency_eV": 4.1, "rms_fermi_velocity_1e5_m_per_s": 2.77, "resistivity_times_mean_free_path_1e-16_ohm_m2": 9.24, "lowest_plasma_frequency_eV": 2.78, "highest_plasma_frequency_eV": 5.61, "resistivity_times_mean_free_path_along_best_axis_1e-16_ohm_m2": 5.51, "resistivity_times_mean_free_path_along_worst_axis_1e-16_ohm_m2": 14.9, "spin_polarisation_of_current_percent": 5}, "ground_state": {"method": "r²SCAN", "program": "dft", "energy_above_hull_meV_per_atom": 67, "magnetic_order": "ferromagnetic", "kind_of_order_is_decided_in_this_method": false}, "notes_on_the_results": {"notes": ["The plasma frequency is 5.61 eV along b, 3.35 at 17° from the normal to the ab plane and 2.78 at 17° from a, with a root mean square of 4.10.", "The resistivity times λ is 5.51 × 10⁻¹⁶ Ω m² along b, 13.2 normal to the ab plane and 14.9 along a, with a harmonic mean of 9.24.", "The mean plasma frequency is 2.97 eV for the majority spin and 2.82 eV for the minority spin, which add in squares. In these sums the two spins have 0.63 and 0.55 states per eV and atom, with root-mean-square velocities of 2.75 and 2.80 × 10⁵ m/s. With one relaxation time, the current's spin polarisation is 5%, in favour of the majority spin.", "The remaining notes are on the crystal's structure and ground state.", "The magnetic order is undecided, since the lowest states are too close to rank with confidence. DFT often gives a metal weak moments that the real one lacks, so this one's may not be real."]}, "run_times": {"this_property": ["r²SCAN single point with band energies, 8 runs (6 atoms, 1,152 k-points, spin-polarised): from 24 s (bands at 262 k-points) to 40 s (bands at 605 k-points) on 16 vCPUs (AMD EPYC), summing to 4.4 min.", "BoltzTraP2, band interpolation and Boltzmann transport, 3 runs (6 atoms, 18 bands): from 8 s (262 irreducible k-points) to 21 s (1,815 irreducible k-points) on 4 vCPUs (AMD EPYC), summing to 39 s.", "Together these used 73 vCPU-minutes."]}}